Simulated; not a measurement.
{"formula": "SmGaSb2", "space_group": "C222_1", "property": "plasma frequency and Fermi velocity", "method": {"name": "r²SCAN+rVV10", "program": "Our DFT code and BoltzTraP2 26.3.1", "known_error": "In our tests on 28 metals, its plasma frequencies missed the measured ones by 13% in the median and were mostly too high, most of all in the magnets Fe and FeSn, at 1.7 and 2.6 times the measured."}, "notes": ["The sums over the Fermi surface are at 300 K, without spin–orbit coupling. The plasma frequency is Drude's, unscreened. All electrons are taken to have one mean free path λ, which isn't calculated. Correlations that make electrons heavier are left out.", "The remaining notes are on the crystal's structure and ground state.", "Sm is calculated as trivalent, with its 4f electrons held in the core, so their moment and levels are left out. Its PAW file is pslibrary's, regenerated with an added f projector that was set by agreement with VASP.", "The ground state's values with spin–orbit coupling are our DFT code's without it, plus the changes that VASP finds in r²SCAN, since our DFT code can't add it with our PAW files that hold 4f electrons in the core."], "caution": "Some of these results are doubtful; see the notes after them.", "structure": {"cell": {"a": 4.28, "b": 22.235, "c": 4.34}, "sites": [["Sm", "4b", 0, 0.1373, 0.25], ["Ga", "4a", 0.1522, 0, 0], ["Sb", "4b", 0, 0.4094, 0.25], ["Sb", "4b", 0, 0.7505, 0.25]], "relaxed_in": "r²SCAN+rVV10", "starting_structure": "a measured one from the Crystallography Open Database"}, "values": {"plasma_frequency_eV": 3.31, "rms_fermi_velocity_1e5_m_per_s": 7.34, "resistivity_times_mean_free_path_1e-16_ohm_m2": 39.4, "lowest_plasma_frequency_eV": 1.17, "highest_plasma_frequency_eV": 3.98, "resistivity_times_mean_free_path_along_best_axis_1e-16_ohm_m2": 26.7, "resistivity_times_mean_free_path_along_worst_axis_1e-16_ohm_m2": 206}, "ground_state": {"method": "r²SCAN+rVV10", "program": "our DFT code", "energy_above_hull_meV_per_atom": 55, "magnetic_order_without_4f_moments": "none"}, "notes_on_the_results": {"notes": ["The plasma frequency is 3.98 eV along c, 3.95 along a and 1.17 along b, with a root mean square of 3.31. On their own k-mesh, these sums have 0.20 states per eV and atom at the Fermi level.", "The resistivity times λ is 26.7 × 10⁻¹⁶ Ω m² along a, 29.6 along c and 206 along b, with a harmonic mean of 39.4.", "These figures aren't quite converged: between the two densest k-meshes that were used, the lowest, the middle and the highest plasma frequency differ by 0.01, 0.20 and 0.22 eV, and their root mean square by 5%.", "A check of the slopes at some points suggests that the interpolation makes the plasma frequency about 3% too low."]}, "run_times": {"this_property": ["Our DFT code, r²SCAN+rVV10 single point with band energies, 15 runs (8 atoms, 243 k-points): from 13 s (bands at 85 k-points) to 1.7 min (bands at 1,547 k-points) on 16 vCPUs, summing to 12 min.", "BoltzTraP2, band interpolation and Boltzmann transport, 5 runs (8 atoms): from 5 s (4 bands, 192 irreducible k-points) to 53 s (5 bands, 3,094 irreducible k-points) on 4 vCPUs (Intel Xeon), summing to 81 s.", "BoltzTraP2, band interpolation and Boltzmann transport (8 atoms, 5 bands, 8,890 irreducible k-points): 6.7 min on 32 vCPUs (AMD EPYC).", "Together these used 6.8 vCPU-hours."]}}